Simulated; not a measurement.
{"formula": "CaY2Se2S2", "space_group": "P2/m", "property": "large polarons", "method": {"name": "r²SCAN+rVV10, by Fröhlich's model and Feynman's solution of it, from the band masses, the Born charges and the vibrations at Γ, with the response to a field in r²SCAN", "program": "dft", "known_error": "In our tests on six simple semiconductors and halides, the electrons' coupling lay within 20% of the value that follows from measurements in five (listed by Devreese, arXiv:cond-mat/0004497) and was half of it in CuCl (whose measured phonon we took from memory), and holes, edges of d or f bands and compounds of Pb, Bi or Po weren't tested."}, "notes": ["Spin–orbit coupling is left out. Where an edge is made of the levels of Se, other than s levels, it can change that carrier's mass severalfold, and the other values change with the mass.", "Masses are in electron masses, at the polar phonons' energy from each band edge, and α is the Fröhlich coupling. The model leaves out short-range forces, which can trap a carrier whatever its α.", "Here k is in the reciprocal vectors of the cell that is given.", "The remaining notes are on the crystal's structure and ground state.", "The gap in r²SCAN+rVV10 is typically 20 to 30% too narrow, by our tests."], "caution": "Some of these results are doubtful; see the notes after them.", "values": {"electron_frohlich_coupling": null, "electron_polaron_binding_meV": null, "electron_polaron_mass_m_e": null, "hole_frohlich_coupling": null, "hole_polaron_binding_meV": null, "hole_polaron_mass_m_e": null, "mean_longitudinal_polar_phonon_meV": 36}, "structure": {"cell": {"a": 6.849, "b": 4.07, "c": 6.934, "beta": 105.11}, "sites": [["Ca", "1a", 0, 0, 0], ["Y", "1f", 0, 0.5, 0.5], ["Y", "1g", 0.5, 0, 0.5], ["Se", "2n", 0.2691, 0.5, 0.2457], ["S", "2m", 0.2228, 0, 0.7148]], "relaxed_in": "r²SCAN+rVV10", "starting_structure": "a calculated one, made by putting other elements into a structure from the Materials Project or the Crystallography Open Database and relaxing it with the learned potential PET-OMat"}, "ground_state": {"method": "r²SCAN+rVV10", "program": "dft", "energy_above_hull_meV_per_atom": 38, "magnetic_order": "none"}, "notes_on_the_results": {"notes": ["ε∞ is 5.46 and ε₀ is 12.9, and 1/ε∞ − 1/ε₀, as a mean over directions, is 0.105. The longitudinal polar modes that screen most lie between 27 and 42 meV.", "Electrons, at Γ: the conductivity mass is 0.44, and α uses ⟨√m⟩² = 0.52. Summed over the polar modes, α is 1.48, and with a mean phonon of 36 meV the length √(ħ/2mω) is 14.3 Å. The polaron is bound by 54.1 meV, and its mass is 0.62. With the band's anisotropy, the coupling is taken to add to the polaron's mass as α = 1.82 would in a round band. By direction and band, the masses run from about 0.30 to 2.5 or more, so one mass stands for them only roughly. None of these numbers for the electrons counts as a value, since in r²SCAN+rVV10 another valley at a point near k = (0.5, 0.5, −0.5), or a flat stretch of the band, lies within 0.05 eV of their edge, and the model leaves that out.", "Holes, at the zone-boundary point k = (0.5, 0, 0): the conductivity mass is 1.1, and α uses ⟨√m⟩² = 1.4. Summed over the polar modes, α is 2.42, and with a mean phonon of 35 meV the length √(ħ/2mω) is 8.9 Å. The polaron is bound by 88.7 meV, and its mass is 2.1. With the band's anisotropy, the coupling is taken to add to the polaron's mass as α = 3.06 would in a round band. By direction and band, the masses run from about 0.53 to 4.1 or more, so one mass stands for them only roughly. None of these numbers for the holes counts as a value, since in r²SCAN+rVV10 another valley at Γ, or a flat stretch of the band, lies within 0.05 eV of their edge, and the model leaves that out."]}, "run_times": {"this_property": ["r²SCAN+rVV10 finite-difference Γ-point phonons with their ground state (7 atoms, 80 k-points): 35 s on 16 vCPUs (Intel Xeon).", "r²SCAN DFPT permittivity and Born charges with their ground state (7 atoms, 80 k-points, further k-points of its own for the field's response): 13 s on 16 vCPUs (AMD EPYC).", "r²SCAN+rVV10 single point with band energies, 2 runs (7 atoms, 54 k-points, bands at 105 k-points): 7 to 11 s each on 16 vCPUs (Intel Xeon).", "r²SCAN+rVV10 single point with band energies, 5 runs (7 atoms, 54 k-points): from 12 s (bands at 15 k-points) to 14 s (bands at 10 k-points) on 4 vCPUs (Intel Xeon), summing to 65 s.", "Together these used 22 vCPU-minutes."]}}